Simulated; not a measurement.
{"formula": "LaCoNiAs2", "space_group": "P4/nmm", "property": "phonon-limited electrical resistivity", "method": {"name": "Harmonic phonons and their coupling to the electrons by linear response in r²SCAN, without spin–orbit coupling, and then the Boltzmann equation, whose result our own script scales to the converged plasma energy", "program": "dft", "known_error": "In our tests it gave 0.35 to 1.6 times the measured resistivities of 37 compounds, and typically 0.85 times."}, "notes": ["The mesh of phonons stands for a supercell 12 Å wide. The electrons' smearing of 0.4 eV, with which the phonons were calculated, can hide a weak charge-density wave. For the sums over the Fermi surface, the phonons and their coupling were interpolated onto a much denser mesh.", "The resistivity that is given without an axis is the inverse of the conductivity's mean over directions, the mean free path is a mean too, and the plasma energy a root mean square.", "In our tests on 20 superconductors, λ in r²SCAN was typically 1.5 times the value inferred from experiment.", "The remaining notes are on the crystal's structure and ground state.", "r²SCAN puts the magnetic metals Cr, Fe and Co too low in energy beside many of their compounds, so one that has been made can seem unstable, most of all where that element is among its competing phases."], "caution": "Some of these results are doubtful; see the notes after them.", "structure": {"origin_choice": 2, "cell": {"a": 4.219, "c": 9.413}, "sites": [["La", "2c", 0.25, 0.25, 0.2497], ["Co", "2c", 0.25, 0.25, 0.6105], ["Ni", "2a", 0.75, 0.25, 0], ["As", "2b", 0.75, 0.25, 0.5], ["As", "2c", 0.25, 0.25, 0.8661]], "relaxed_in": "r²SCAN", "starting_structure": "a calculated one from the Open Quantum Materials Database"}, "values": {"resistivity_300K_microohm_cm": 37, "resistivity_by_axis_300K_microohm_cm": {"a": 29, "c": 91}, "resistivity_rise_300K_percent_per_K": 0.35, "resistivity_77K_microohm_cm": 6.8, "resistivity_of_8nm_wire_along_best_of_three_axes_300K_microohm_cm": 41, "current_weighted_mean_free_path_300K_nm": 4.8, "drude_lifetime_300K_fs": 8.9, "electronic_thermal_conductivity_by_wiedemann_franz_300K_W_per_m_K": 20, "plasma_energy_eV": 3.9, "plasma_energy_by_axis_eV": {"a": 4.4, "c": 2.3}, "root_mean_square_fermi_speed_1e6_m_per_s": 0.44, "states_of_both_spins_at_fermi_level_per_eV_per_atom": 0.49, "electron_phonon_coupling_lambda": 0.46, "transport_electron_phonon_coupling": 0.52, "phonon_energy_below_which_half_of_the_transport_coupling_lies_meV": 11, "phonon_energy_below_which_half_of_the_resistivity_at_77K_lies_meV": 9.2}, "ground_state": {"method": "r²SCAN", "program": "dft", "energy_above_hull_meV_per_atom": 44, "magnetic_order": "none"}, "notes_on_the_results": {"notes": ["In μΩ cm, the resistivity is 1207 times the transport coupling, λ_tr, over the square of the plasma energy in eV, times 0.97 for how fully 300 K excites the phonons, and times 0.91 for the rest: the current favours the states that scatter least, and the bands change within kT of the Fermi level. The rise with temperature and the value at 77 K are by Ziman's formula, which at 77 K lay 10 to 80% above the full Boltzmann equation in our tests.", "The wire is a square one along a, the best of three directions at right angles, whose walls scatter every electron diffusely. Wires in other directions may differ: in our two tests on cubic metals, they gave up to 7% more in NiAl, and about twice as much in ReO₃.", "The mean free path isn't scaled to the converged plasma energy, and its convergence with the mesh for the Fermi surface wasn't checked. With an eighth of the points on the mesh for the Fermi surface, the resistivity comes out within 1%, and the wire's differs by 1%. The full mesh's density of states is within 3% of the converged one. The phonons' own mesh wasn't refined. At q = (0, 0, 0.5), q = (0.5, 0, 0.5) and q = (0.5, 0.5, 0.5) in the reciprocal axes of the cell that is given, where a distortion would double the primitive cell, the phonons are merely interpolated, so an instability there could be missed."]}, "run_times": {"this_property": ["r²SCAN single point, 2 runs (10 atoms): 16 s (64 k-points) and 42 s (576 k-points) on 4 vCPUs (Intel Xeon).", "r²SCAN relaxation (10 atoms, 256 k-points, 3 steps): 6 s on 16 vCPUs (Intel Xeon).", "r²SCAN DFPT electron–phonon coupling with its ground state, Boltzmann resistivity and Eliashberg equations (10 atoms, 216 k-points, 8-point q-mesh, 4,096-point fine k- and q-mesh): 35 min on 60 vCPUs (Intel Xeon).", "Together these used 35 vCPU-hours."]}}